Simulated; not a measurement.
{"formula": "Mn3Ni", "space_group": "I4/mmm", "property": "relaxed structure and formation energy", "method": {"name": "r²SCAN", "program": "dft", "known_error": "On magnetic metals in our tests, it missed measured formation enthalpies by 0.08 eV per atom and volumes by 2% on average. Its competing phases and elements may have used any of our builds. Put on one zero, their energies agreed within 0.13 meV per atom in nine of ten, but about one magnetic run in fifty ended in another state."}, "notes": ["A learned potential took the relaxation's first steps, and DFT finished it. No distortion of lower symmetry was looked for, except any that an order of spins or orbitals brings, so the crystal may be unstable against one.", "The hull is built from a list of measured and predicted phases of these elements, in the same method. Most of those were relaxed by a learned potential and then loosely by DFT, which in a few left the potential's cell as it was.", "In our tests the cohesive energies of 22 transition metals missed by 0.4 eV per atom on average, and a compound carries its elements' errors in proportion.", "The states at the Fermi level are averaged over about 0.1 eV.", "A label such as Mn1 counts that element's sites, in the structure's order.", "The formation energy is relative to antiferromagnetic δ-Mn (lower in r²SCAN than its usual form) and ferromagnetic fcc Ni.", "r²SCAN can give a metal moments that are too large, or that the real one lacks, and can choose the wrong order.", "r²SCAN's large moments on Mn made several metals' volumes over 5% too large in our tests."], "caution": "Some of these results are doubtful; see the notes after them.", "values": {"formation_energy_eV_per_atom": -0.104, "energy_above_hull_meV_per_atom": 43, "cohesive_energy_eV_per_atom": 3.69, "band_gap_eV": 0.0, "states_at_fermi_level_per_eV_per_atom": 0.59, "unenhanced_sommerfeld_coefficient_mJ_per_K2_per_mol_of_atoms": 1.38, "density_g_per_cm3": 6.95, "volume_Å3_per_atom": 13.34, "magnetic_order": "ferrimagnetic", "kind_of_order_is_decided_in_this_method": true, "net_moment_μB_per_formula_unit": 4.7, "dimensions_of_bonding": 3, "is_polar": false, "nearest_neighbours_Å": {"Mn–Mn": 2.56, "Mn–Ni": 2.58}, "neighbours": {"Mn1": "4 Ni at 2.58 Å and 10 Mn (4 at 2.62, 4 at 2.95 and 2 at 3.07 Å)", "Mn2": "10 Mn (4 at 2.56, 4 at 2.95 and 2 at 3.07 Å) and 4 Ni at 2.60 Å", "Mn3": "8 Mn (4 at 2.56 and 4 at 2.62 Å) and 5 Ni (4 at 2.95 and 1 at 3.03 Å)", "Ni": "13 Mn (8 at 2.58 to 2.60 and 5 at 2.95 to 3.03 Å) and 1 Ni at 3.03 Å"}, "lowest_mixture_of_other_formulas": [{"formula": "Mn3Ni2", "space_group": "P4/mmm", "share_of_atoms": 0.625, "formation_energy_eV_per_atom": -0.235, "structure_is_by_analogy": true}, {"formula": "Mn", "share_of_atoms": 0.375}], "energy_above_that_mixture_meV_per_atom": 43}, "structure": {"cell": {"a": 4.172, "c": 12.263}, "sites": [["Mn", "4c", 0, 0.5, 0], ["Mn", "4d", 0, 0.5, 0.25], ["Mn", "4e", 0, 0, 0.1296], ["Ni", "4e", 0, 0, 0.3766]], "relaxed_in": "r²SCAN", "before_relaxation": {"source": "a calculated one from the Alexandria database", "space_group": "I4/mmm", "cell": {"a": 3.585, "c": 14.192}, "sites": [["Mn", "4c", 0, 0.5, 0], ["Mn", "4d", 0, 0.5, 0.25], ["Mn", "4e", 0, 0, 0.1266], ["Ni", "4e", 0, 0, 0.3772]]}}, "notes_on_the_results": {"notes": ["The crystal's relaxation moved far from the starting structure.", "Another structure of this formula, one built by analogy with a form of Mn₃Fe, in space group P4/mmm, lies 36 meV per atom below the crystal. That structure has a formation energy of −0.140 eV per atom and 13.5 Å³ per atom, and is listed with 4 atoms in its primitive cell. On its own mesh of k-points, that structure's gap is zero in r²SCAN."]}, "run_times": {"relaxation_and_ground_state": ["The learned potential PET-OMat, first guess at the structure, which DFT may not use (8 atoms): 9 s on 4 vCPUs (AMD EPYC).", "r²SCAN single point, 27 runs (spin-polarised): from 10 s (8 atoms, 100 k-points) to 32 s (8 atoms, 800 k-points) on 4 vCPUs (AMD EPYC), summing to 8.1 min.", "r²SCAN single point, 4 runs (16 atoms, 128 k-points, spin-polarised, light settings): 10 to 15 s each on 16 vCPUs (AMD EPYC), summing to 48 s.", "r²SCAN relaxation, 5 runs (spin-polarised): from 12 s (8 atoms, 400 k-points, 4 steps) to 43 s (16 atoms, 162 k-points, 12 steps) on 16 vCPUs (AMD EPYC), summing to 1.9 min.", "r²SCAN single point with band energies (8 atoms, 800 k-points, bands at 184 k-points, spin-polarised): 15 s on 16 vCPUs (AMD EPYC).", "Together these used 80 vCPU-minutes."]}}